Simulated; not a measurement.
{"formula": "LuBO3", "space_group": "R-3c", "property": "phonon spectrum", "method": {"name": "harmonic phonons by finite displacements in r²SCAN", "program": "The DFT code for the forces and phonopy 4.13 for the interpolation, with our own scripts for the force constants and sums", "known_error": "In our tests of r²SCAN on insulators without moments, the highest optical frequency at Γ, without any longitudinal shift, was typically 1.3% from the measured one (91 crystals) and the entropy at 298 K 1.2% (62), with nine in ten within about 6 and 4%, but one soft polar mode was 30% too low."}, "notes": ["The force constants are from frozen waves at 8 distinct wavevectors, on a superlattice that is at least 15 Å across.", "The LO–TO splitting is from Born charges and ε∞ found by perturbation theory with r²SCAN.", "The optical frequencies at Γ are without the shift of the longitudinal modes.", "The sums over the modes are given whether or not the crystal survives to each temperature, and leave out anharmonicity and thermal expansion.", "An instability between the calculated wavevectors could be missed, as could a weak one to a uniform strain.", "The Debye temperature is that of a Debye spectrum with the same mean frequency, and can lie far from the usual one, which rests on the sound waves.", "The dispersion's lines are in the reciprocal axes of the conventional cell, and run from Γ up to the wave that doubles the primitive cell. A point with * is interpolated, which is least sure for the lowest branches, and can make a real mode imaginary. At ζ = 0 the longitudinal modes have their shift for that direction.", "Wavevectors q are in the reciprocal axes of the conventional cell.", "The remaining notes are on the crystal's structure and ground state.", "A real form can lie above another if it is made at high pressure or temperature. DFT can also misrank two forms, as r²SCAN puts rutile above anatase, and hcp Co above bcc.", "The gap in r²SCAN is typically 20 to 30% too narrow, by our tests."], "caution": "The crystal's structure or ground state is in some doubt; see the notes after the results.", "structure": {"cell": {"a": 4.915, "c": 16.156}, "sites": [["Lu", "6b", 0, 0, 0], ["B", "6a", 0, 0, 0.25], ["O", "18e", 0.2804, 0, 0.25]], "relaxed_in": "r²SCAN", "starting_structure": "a measured one from the Crystallography Open Database"}, "values": {"has_imaginary_modes": false, "highest_frequency_cm-1": 1376, "optical_frequencies_at_gamma_cm-1": [104, 104, 155, 171, 171, 189, 223, 223, 268, 298, 298, 322, 392, 392, 462, 620, 620, 634, 634, 722, 753, 933, 938, 1219, 1219, 1248, 1248], "highest_longitudinal_frequency_at_gamma_cm-1": 1376, "frequencies_at_zone_boundary_cm-1": {"q = (0, 1/2, 1)": [44, 73, 90, 104, 137, 165, 166, 191, 223, 237, 258, 274, 326, 333, 342, 372, 398, 412, 593, 617, 622, 657, 735, 736, 937, 942, 1247, 1249, 1257, 1345], "q = (0, 0, 3/2)": [86, 86, 86, 86, 139, 139, 198, 198, 198, 198, 242, 242, 349, 349, 349, 349, 436, 436, 627, 627, 627, 627, 770, 770, 936, 936, 1233, 1233, 1233, 1233], "q = (1/2, 0, 1/2)": [100, 100, 105, 105, 128, 128, 158, 158, 248, 248, 252, 252, 348, 348, 355, 355, 395, 395, 605, 605, 641, 641, 735, 735, 939, 939, 1248, 1248, 1308, 1308]}, "dispersion_cm-1": {"(ζ, 0, 0)": {"ζ = 0": [0, 0, 0, 104, 111, 155, 171, 189, 202, 223, 223, 268, 298, 322, 392, 392, 394, 462, 620, 631, 634, 634, 722, 753, 933, 938, 1219, 1248, 1248, 1376], "ζ = 3/4": [58, 67, 90, 110, 131, 149, 179, 191, 228, 229, 246, 249, 320, 341, 356, 364, 408, 430, 610, 622, 634, 636, 744, 748, 936, 938, 1240, 1241, 1274, 1285], "ζ = 3/2": [44, 73, 90, 104, 137, 165, 166, 191, 223, 237, 258, 274, 326, 333, 342, 372, 398, 412, 593, 617, 622, 657, 735, 736, 937, 942, 1247, 1249, 1257, 1345]}, "(ζ, ζ, 0)": {"ζ = 0": [0, 0, 0, 104, 111, 155, 171, 189, 202, 223, 223, 268, 298, 322, 392, 392, 394, 462, 620, 631, 634, 634, 722, 753, 933, 938, 1219, 1248, 1248, 1376], "ζ = 1/3*": [67, 82, 104, 114, 143, 149, 156, 164, 235, 240, 266, 267, 336, 343, 353, 363, 389, 390, 607, 608, 636, 637, 734, 734, 939, 940, 1247, 1250, 1307, 1312], "ζ = 1/2": [44, 73, 90, 104, 137, 165, 166, 191, 223, 237, 258, 274, 326, 333, 342, 372, 398, 412, 593, 617, 622, 657, 735, 736, 937, 942, 1247, 1249, 1257, 1345]}, "(0, 0, ζ)": {"ζ = 0": [0, 0, 0, 104, 104, 171, 171, 189, 204, 223, 223, 268, 298, 298, 392, 392, 417, 462, 620, 620, 634, 634, 753, 786, 933, 938, 1219, 1219, 1248, 1248], "ζ = 3/4*": [48, 48, 79, 103, 103, 176, 179, 179, 217, 217, 218, 261, 313, 313, 380, 380, 420, 455, 622, 622, 633, 633, 757, 782, 933, 937, 1223, 1223, 1244, 1244], "ζ = 3/2": [86, 86, 86, 86, 139, 139, 198, 198, 198, 198, 242, 242, 349, 349, 349, 349, 436, 436, 627, 627, 627, 627, 770, 770, 936, 936, 1233, 1233, 1233, 1233]}}, "density_of_states": {"bin_width_cm-1": 100, "percent_of_modes": [10, 17, 13, 16, 4, 0, 13, 7, 0, 7, 0, 0, 10, 3]}, "mean_frequency_cm-1": 503, "mean_frequency_by_element_cm-1": {"Lu": 127, "B": 899, "O": 496}, "debye_temperature_of_the_mean_frequency_K": 964, "widest_gap_cm-1": 277, "branch_groups": [{"branches": 12, "range_cm-1": [0, 274], "kinetic_energy_percent": {"Lu": 48, "O": 47}}, {"branches": 6, "range_cm-1": [298, 462], "kinetic_energy_percent": {"O": 84, "B": 12}}, {"branches": 4, "range_cm-1": [593, 657], "kinetic_energy_percent": {"O": 93}}, {"branches": 2, "range_cm-1": [722, 786], "kinetic_energy_percent": {"B": 72, "O": 28}}, {"branches": 2, "range_cm-1": [933, 942], "kinetic_energy_percent": {"O": 100}}, {"branches": 4, "range_cm-1": [1219, 1376], "kinetic_energy_percent": {"B": 74, "O": 26}}], "zero_point_energy_meV_per_atom": 93.5, "vibrational_free_energy_meV_per_atom": {"50 K": 93, "100 K": 92, "200 K": 83, "298 K": 68, "600 K": -9, "1000 K": -162}, "vibrational_entropy_J_per_K_mol_atoms": {"50 K": 1.4, "100 K": 4.9, "200 K": 11.8, "298 K": 17.6, "600 K": 30.8, "1000 K": 42.3}, "isochoric_heat_capacity_J_per_K_mol_atoms": {"50 K": 3.0, "100 K": 7.2, "200 K": 12.8, "298 K": 16.2, "600 K": 21.3, "1000 K": 23.4}, "isochoric_specific_heat_at_298_K_J_per_g_K": 0.346, "mean_on_site_force_constant_N_per_m": {"Lu": 228, "B": 616, "O": 321}, "rms_displacement_along_one_axis_at_298_K_Å": {"Lu": 0.07, "B": 0.072, "O": 0.085}, "rms_displacement_along_one_axis_at_0_K_Å": {"Lu": 0.031, "B": 0.051, "O": 0.056}, "rms_displacement_by_axis_at_298_K_Å": {"Lu": {"c": 0.068, "perpendicular to c": 0.071}, "B": {"c": 0.08, "perpendicular to c": 0.069}, "O": {"c": 0.097, "perpendicular to c": 0.079}}}, "ground_state": {"method": "r²SCAN", "program": "dft", "energy_above_hull_meV_per_atom": 13, "magnetic_order": "none"}, "notes_on_the_results": {"notes": ["The zone's boundary is listed only where a wave doubles the cell. The softest mode there has 90% of its kinetic energy on Lu, and moves the atoms mostly perpendicular to c. Lu moves furthest.", "The remaining notes are on the crystal's structure and ground state.", "The crystal lies 13 meV per atom above another structure of this formula, one built by analogy with a form of ErBO₃, in space group C2/c."]}, "run_times": {"this_property": ["r²SCAN single point, 30 runs: from 8 s (10 atoms, 128 k-points) to 34 s (20 atoms, 64 k-points) on 4 vCPUs (AMD EPYC), summing to 12 min.", "r²SCAN single point, 33 runs (40 atoms, 32 k-points): 18 to 26 s each on 16 vCPUs (AMD EPYC), summing to 11 min.", "r²SCAN DFPT permittivity and Born charges with their ground state (10 atoms, 108 k-points, further k-points of its own for the field's response): 17 s on 4 vCPUs (Intel Xeon Platinum 8488C).", "phonopy, phonon spectrum and thermal properties from given force constants (10 atoms): 3 s on 4 vCPUs (AMD EPYC).", "phonopy, phonon density of states from given force constants (10 atoms): 2 s on 4 vCPUs (AMD EPYC).", "phonopy, phonon dispersion from given force constants (10 atoms): 2 s on 4 vCPUs (AMD EPYC).", "Together these used 3.9 vCPU-hours."]}}